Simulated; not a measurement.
{"formula": "SrNiF4", "space_group": "P2_1/c", "property": "electronic permittivity and Born charges", "method": {"name": "HSE06 perturbation theory, with the ions held, on the structure from r²SCAN+U (U = 2.4 eV on Ni), in its magnetic order", "program": "dft", "known_error": "In our tests of HSE06 on 15 magnetic insulators, beside four in which it gave no value or didn't finish, the electronic permittivity was typically 6% from the measured one, and no crystal's mean error was much over 10%, except in two compounds of Eu, whose values were 20 and 51% too high."}, "notes": ["The indices and the reflectance, at normal incidence, hold well below the gap and above the vibrations, and the polarisability is by Clausius and Mossotti's relation. A single permittivity is a mean over directions, and the single index and the reflectance follow from the mean electronic permittivity. The principal indices are listed lowest first, and the birefringence is their spread.", "Tensors have x along a and y in the plane of a and b, and a Born tensor is that of the atom at its site's listed position, with a row for each direction of the field. An element's sites are numbered in the structure's order.", "The structure's stability wasn't tested in HSE06.", "The remaining notes are on the crystal's structure and ground state.", "In our tests on five chlorides and bromides, the gap in r²SCAN with a U was up to 1.5 eV too narrow. We have tested no fluoride, whose gap may be several eV too narrow.", "r²SCAN+U can choose the wrong magnetic order, or give one to a crystal that really has none."], "values": {"electronic_permittivity": 2.26, "refractive_index": 1.5, "principal_refractive_indices": [1.485, 1.51, 1.514], "birefringence": 0.029, "reflectance_below_the_gap": 0.04, "electronic_polarisability_Å3_per_formula_unit": 5.76, "electronic_permittivity_tensor": [[2.21, 0, -0.02], [0, 2.28, 0], [-0.02, 0, 2.29]], "born_charges_e": [{"site": "Sr", "mean": 2.46, "tensor": [[2.34, 0.04, -0.1], [0.01, 2.54, -0.01], [-0.11, 0.01, 2.51]]}, {"site": "Ni", "mean": 2.11, "tensor": [[2.04, 0, 0], [0.05, 2.16, 0.05], [0.02, 0.1, 2.13]]}, {"site": "F1", "mean": -1.17, "tensor": [[-1.33, -0.03, -0.08], [-0.04, -1.15, 0.06], [-0.06, 0.05, -1.03]]}, {"site": "F2", "mean": -1.16, "tensor": [[-0.98, 0.15, 0.01], [0.14, -1.31, 0.14], [0.01, 0.14, -1.18]]}, {"site": "F3", "mean": -1.13, "tensor": [[-0.78, -0.13, 0.2], [-0.12, -0.98, 0.01], [0.18, 0.04, -1.63]]}, {"site": "F4", "mean": -1.11, "tensor": [[-1.29, -0.29, -0.02], [-0.29, -1.25, -0.18], [-0.04, -0.18, -0.79]]}]}, "structure": {"cell": {"a": 7.529, "b": 5.588, "c": 7.938, "beta": 102.33}, "sites": [["Sr", "4e", 0.1824, 0.2285, 0.4104], ["Ni", "4e", 0.3289, 0.7256, 0.2029], ["F", "4e", 0.1066, 0.5148, 0.1664], ["F", "4e", 0.1626, -0.0002, 0.1384], ["F", "4e", 0.3287, 0.6735, 0.9501], ["F", "4e", 0.4393, 0.0981, 0.7772]], "relaxed_in": "r²SCAN+U (U = 2.4 eV on Ni)", "starting_structure": "a calculated one from the Alexandria database"}, "ground_state": {"method": "r²SCAN+U", "program": "dft", "energy_above_hull_meV_per_atom": 20, "magnetic_order": "antiferromagnetic"}, "notes_on_the_results": {"notes": ["The remaining notes are on the crystal's structure and ground state.", "Another structure of this formula, one from the Materials Project in space group Cmc2_1, lies 6 meV per atom below the crystal."]}, "run_times": {"this_property": ["HSE06 single point (24 atoms, 8 k-points, spin-polarised): 63 s on 16 vCPUs (Intel Xeon).", "HSE06 DFPT permittivity and Born charges with their ground state (24 atoms, 8 k-points, further k-points of its own for the field's response, spin-polarised): 20 min on 16 vCPUs (Intel Xeon).", "Together these used 5.7 vCPU-hours."]}}